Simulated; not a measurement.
{"formula": "MgP4", "space_group": "P2_1/c", "property": "point defect", "of": {"defect": "interstitial H"}, "method": {"name": "r²SCAN supercell at one k-point, searched from several starting structures in PBEsol, corrected for its size, and set against HSE06's band edges", "program": "VASP 6.6.1, with our DFT code for the band edges and the permittivity, and pydefect 0.10.1 for the correction"}, "notes": ["Charges from +1 to −1 were calculated, in a supercell of 50 atoms whose images lie 9.8 Å apart. There, at one mean-value k-point, away from Γ, VASP relaxed 13 defect structures with PBEsol, and then, with r²SCAN, the best at each charge that the defect held. A relaxation stops, often at its first step in the second functional, once it is predicted to gain under 4 meV more in the first or 8 meV in the second, and that gain is counted. One that runs out of steps may have up to 50 meV left. The size correction (after Kumagai and Oba) uses a static permittivity of 10.6 to 13.1 by axis.", "H₂ is taken as no richer than at 1000 K and 1 bar, and all else is at 0 K."], "caution": "Some of these results are doubtful; see the notes after them.", "structure": {"cell": {"a": 5.176, "b": 5.104, "c": 7.56, "beta": 98.76}, "sites": [["Mg", "2a", 0, 0, 0], ["P", "4e", 0.2536, 0.206, 0.7536], ["P", "4e", 0.3975, 0.6086, 0.0994]], "relaxed_in": "r²SCAN", "starting_structure": "a measured one from the Crystallography Open Database"}, "values": {"host_band_gap_eV": 1.2, "stable_charges": [1, -1], "further_charges_may_be_stable": true, "transition_levels": [{"charges": "+1/-1", "above_valence_band_eV": 1.14, "below_conduction_band_eV": 0.07}], "formation_energy_with_fermi_level_at_valence_band_top_eV": {"+1": 0.69, "-1": 2.96}, "formation_energy_with_fermi_level_in_mid_gap_eV": 1.29, "growth_for_these_energies": {"favours_the_defect": "most", "chemical_potentials_from_elements_at_0_K_eV": {"H": -0.71}, "in_equilibrium_with": ["H₂ gas at 1000 K and 1 bar"]}}, "ground_state": {"method": "r²SCAN", "program": "our DFT code", "energy_above_hull_meV_per_atom": 0, "magnetic_order": "none"}, "notes_on_the_results": {"notes": ["Aligned by the mean electrostatic potential, HSE06's valence-band top lies 0.30 eV below r²SCAN's, and its conduction-band bottom 0.13 eV above r²SCAN's, whose gap is 0.78 eV with the supercell's settings. Unless it is said below, a deep level stays put while those edges move, so its depth changes by that edge's shift.", "The level (+1/−1) takes more than one electron at once, but there the charge 0 lies 0.03 eV higher by a hydrogen-like estimate, so near that a negative U isn't shown.", "At a charge of +1, it has 1 P at 1.42 Å. At a charge of −1, it has 1 P at 1.44 Å.", "H is bonded at −1 as it is at +1, so it isn't a hydride there, and the two electrons are on the host.", "The level (+1/−1) lies so near the conduction-band bottom that the charge −1 may not be stable. Only its likeliest places were calculated, so a lower one may have been missed. Only the nearest neighbours are listed, so longer bonds may be left out.", "The remaining notes are on the crystal's structure and ground state.", "At its size, the gap in r²SCAN is typically 20 to 40% too narrow, by our tests, and can be under half the real one."], "on_the_method": {"known_error": "This sort of defect wasn't checked systematically, but donors' levels deeper than 0.1 eV were 0.4 eV from measured ones on average, and anion vacancies' 0.6 eV; formation energies were 0.5 eV off for Schottky and Frenkel pairs, nearly all in halides, and a like calculation of neutral oxygen vacancies was 0.8 eV off."}}, "run_times": {"this_property": ["Our DFT code, r²SCAN single point (10 atoms, 48 k-points): 5 s on 4 vCPUs (Intel Xeon 6975P-C).", "Our DFT code, HSE06 single point with band energies (10 atoms, 90 k-points, bands at 1 k-point): 37 s on 16 vCPUs (Intel Xeon).", "Our DFT code, r²SCAN single point with band energies (10 atoms, 96 k-points, bands at 4 k-points): 9 s on 4 vCPUs (Intel Xeon).", "Our DFT code, r²SCAN DFPT Γ-point phonons, permittivity and Born charges with their ground state (10 atoms, 120 k-points, further k-points of its own for the field's response): 48 s on 16 vCPUs (AMD EPYC).", "pydefect, finite-size charge corrections, 13 runs: 2 to 3 s each on 4 vCPUs (AMD EPYC), summing to 33 s.", "Its runs, timed or not, include those on the perfect crystal, and any on an element, but not those behind its hull of competing phases."]}}